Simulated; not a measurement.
{"formula": "BiHgTeI", "space_group": "P3m1", "property": "orbital make-up of the electronic states", "method": {"name": "r²SCAN+rVV10, with Löwdin's projections of the states", "program": "our DFT code", "known_error": "In our tests on 61 crystals, our DFT code and VASP agreed within 0.05 eV on a centre and 1 point on a share nine times in ten, but another choice of orbitals often changes a share by 10 to 60% of itself, and typically moves a centre by 0.1 eV, or by 0.3 for an early metal's d and 0.7 for a metal's p."}, "notes": ["Our DFT code projects the states on free atoms' orbitals, made orthogonal by Löwdin's method, and our own script averages over energy, so counts and shares are approximate.", "A shell's centre is the mean energy of the middle 80% of its filled states, over all its element's atoms, and its marks are the means around their 10% and 90% points. Its count includes its share of the bonds, so a formally empty shell has one too.", "Energies are from the valence-band top, and states are counted down to −17 eV. A shell may have gaps between its marks, so its centre is a mean and needn't be a level. Weight in a distant band can pull a mark far out, and the centre too.", "The shares of the highest filled and the lowest empty state are means over any states that are degenerate with them. Those within 0.3 eV can differ, since a flatter band nearby can outweigh that state.", "The rest of the states lies in shells that aren't named, such as most elements' outer s, or in no orbital, as between the atoms. Most metals' empty p shells aren't projected on, so their neighbours' counts and shares take in part of that weight.", "The remaining notes are on the crystal's structure and ground state.", "The ground state's two gaps alone don't show whether spin–orbit coupling has inverted the bands.", "Without spin–orbit coupling, the gap in r²SCAN+rVV10 of a compound of Pb, Bi or Po can be far wider than the real one, as it is in PbTe and Bi₂Te₃.", "With spin–orbit coupling a gap in r²SCAN+rVV10 is usually too narrow, unless the bands are inverted, so it needn't be nearer the real one than the gap without."], "structure": {"cell": {"a": 4.305, "c": 10.152}, "sites": [["Bi", "1a", 0, 0, 0], ["Hg", "1b", "1/3", "2/3", 0.437], ["Te", "1c", "2/3", "1/3", 0.1714], ["I", "1b", "1/3", "2/3", 0.7913]], "relaxed_in": "r²SCAN+rVV10", "starting_structure": "a calculated one from the Alexandria database"}, "values": {"filled_shells": {"Bi 6s": {"electrons_per_atom": 2.0, "centre_eV": -10.65, "lower_mark_eV": -13.0, "upper_mark_eV": -4.6}, "Bi 6p": {"electrons_per_atom": 2.5, "centre_eV": null, "lower_mark_eV": null, "upper_mark_eV": -1.5}, "Hg 5d": {"electrons_per_atom": 10.0, "centre_eV": -5.1, "lower_mark_eV": -5.2, "upper_mark_eV": -5.0}, "Te 5s": {"electrons_per_atom": 1.9, "centre_eV": -10.65, "lower_mark_eV": -12.3, "upper_mark_eV": -7.4}, "Te 5p": {"electrons_per_atom": 4.3, "centre_eV": -2.25, "lower_mark_eV": -4.8, "upper_mark_eV": -0.7}, "I 5p": {"electrons_per_atom": 5.3, "centre_eV": -2.25, "lower_mark_eV": -3.9, "upper_mark_eV": -0.9}}, "shares_within_0.3_eV_of_the_valence_band_top_percent": {"Te 5p": 49, "I 5p": 18, "Bi 6s": 8, "Bi 6p": 5, "Te 5s": 1, "the rest": 18}, "shares_within_0.3_eV_of_the_conduction_band_bottom_percent": {"Bi 6p": 65, "Te 5p": 11, "I 5p": 9, "Te 5s": 6, "the rest": 9}, "shares_of_the_highest_filled_state_percent": {"Te 5p": 50, "I 5p": 14, "Bi 6s": 9, "Bi 6p": 1, "the rest": 25}, "shares_of_the_lowest_empty_state_percent": {"Bi 6p": 70, "Te 5s": 9, "I 5p": 9, "Te 5p": 4, "the rest": 9}}, "ground_state": {"method": "r²SCAN+rVV10", "program": "our DFT code", "energy_above_hull_meV_per_atom": 107, "magnetic_order": "none"}, "notes_on_the_results": {"notes": ["Part of Bi 6p lies far down, among the s bands, which pull its lower mark down to −9.2 eV, and can pull its centre too, which comes out at −3.57 eV, so neither is given as a value.", "These states are calculated without spin–orbit coupling, which would split Bi 6p, Hg 5d, I 5p and Te 5p, and could mix or swap the make-up of the band edges."]}, "run_times": {"this_property": ["Our DFT code, r²SCAN+rVV10 single point with density of states (4 atoms, 147 k-points, 1,350-point k-mesh for the density of states): 14 s on 16 vCPUs (Intel Xeon)."]}}